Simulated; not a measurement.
{"formula": "Na2PtSe2", "space_group": "Cmc2_1", "property": "point defect", "of": {"defect": "F on Se's site", "site": ["Se", "4a", 0, 0.0511, 0.2611]}, "method": {"name": "HSE06 supercell at one k-point, with the atoms held where r²SCAN left them after a search in PBEsol, and corrected for its size", "program": "VASP 6.6.1, with our DFT code for the band gap and the permittivities, our DFT code for the step to the valence-band top, and pydefect 0.10.1 for the correction", "known_error": "Twenty donors' levels were 0.13 eV from measured ones on average, but the eight deeper than 0.1 eV were 0.3 off and the worst 1.2. Any check of this hybrid's levels against measurement, here or in the notes, used r²SCAN's step from the supercell's highest filled level to the valence-band top. None was repeated with the hybrid's own step, which is used here. That step is calculated in our DFT code, and is taken to be the same in VASP."}, "notes": ["Only the nearest neighbours are listed, so longer bonds may be left out.", "The remaining notes are on the crystal's structure and ground state.", "The gap in r²SCAN is typically 20 to 30% too narrow, by our tests."], "caution": "Some of these results are doubtful; see the notes after them.", "structure": {"cell": {"a": 3.709, "b": 10.748, "c": 11.309}, "sites": [["Na", "4a", 0, 0.0618, 0], ["Na", "4a", 0, 0.3253, 0.2287], ["Pt", "4a", 0, 0.3632, 0.882], ["Se", "4a", 0, 0.0511, 0.2611], ["Se", "4a", 0, 0.2225, 0.503]], "relaxed_in": "r²SCAN", "starting_structure": "a calculated one from the Materials Project"}, "values": {"host_band_gap_eV": 1.83, "stable_charges": [1, 0, -1], "transition_levels": [{"charges": "+1/0", "above_valence_band_eV": 0.71, "below_conduction_band_eV": 1.12}, {"charges": "0/-1", "above_valence_band_eV": 0.92, "below_conduction_band_eV": 0.91}]}, "ground_state": {"method": "r²SCAN", "program": "our DFT code", "energy_above_hull_meV_per_atom": 0, "magnetic_order": "none"}, "notes_on_the_results": {"notes": ["Charges from +1 to −3 were calculated, in a supercell of 50 atoms whose images lie 10.7 Å apart. There, at one mean-value k-point, away from Γ, VASP relaxed 22 defect structures with PBEsol, and then, with r²SCAN, the best at each charge that the defect held. A relaxation stops, often at its first step in the second functional, once it is predicted to gain under 4 meV more in the first or 8 meV in the second, and that gain is counted. One that runs out of steps may have up to 50 meV left. The size correction (after Kumagai and Oba) uses a static permittivity of 7.9 to 16.2 by axis. Of two sites it is on the one that is lowest at a charge of +1, by 0.04 eV in PBEsol. Its other charges were started only there, and on another site its levels may differ.", "VASP then ran HSE06 on six of the defect's structures and on the perfect cell, with the atoms held. Those are the states that were stable in r²SCAN or might become so, and the hybrid hasn't tested any other charge. The valence-band top is the perfect cell's highest level, moved by HSE06's own step from its k-point to the true top, and the gap of 1.8 eV is HSE06's by our DFT code. These values leave out spin–orbit coupling, which narrows the ground state's gap by 0.02 eV. The step from the perfect cell's highest filled level to the valence-band top is 0.20 eV, by two HSE06 runs in our DFT code on r²SCAN's structures: the perfect supercell at its one k-point, and the crystal's own cell on a k-mesh. Having only one k-point shifts that level, usually downwards through the exact exchange, and counting the step from it cancels that error.", "As the Fermi level rises through the gap, the defect's charge goes from +1 to 0, then −1. (+1/0) lies 0.71 eV above the valence-band top and 1.12 eV below the conduction-band bottom. (0/−1) lies 0.92 eV above the valence-band top and 0.91 eV below the conduction-band bottom.", "Counting from the valence-band top, the study from r²SCAN's energies, in the same gap, has (+1/0) at 0.70 eV; (0/−1) at 0.78 eV.", "At a charge of +1, it has 2 Pt at 2.30 to 2.33 Å and 2 Na at 2.45 to 2.52 Å, where Se had 2 Pt at 2.48 Å and 5 Na at 2.95 to 3.08 Å (of which 3 Na are now 3.25 to 3.49 Å away), and lies 0.4 Å off the site. At a charge of 0, with one unpaired electron and 62% of the atoms' spin on one Pt, it has 1 Pt at 2.20 Å and 2 Na at 2.26 to 2.29 Å, where Se had 2 Pt at 2.48 Å and 5 Na at 2.95 to 3.08 Å (of which 3 Na are now 3.21 to 3.32 Å away and 1 Pt is now 3.29 Å away), and lies 0.8 Å off the site. At a charge of −1, it has 4 Na at 2.16 to 2.22 Å, where Se had 2 Pt at 2.48 Å and 5 Na at 2.95 to 3.08 Å (of which 1 Na is now 4.22 Å away and 2 Pt are now 3.69 Å away), and lies 1.3 Å off the site, and one Na atom has moved 0.9 Å towards the defect's site.", "The charge 0 is stable by only 0.11 eV, which is within this method's error, so it may not be stable at all.", "The remaining notes are on the crystal's structure and ground state.", "An estimate puts this formula's other structure higher. It rests on a stored DFT result in our DFT code's r²SCAN+rVV10, shifted by a fit to the scale of our DFT code's r²SCAN. Only the shift depends on a structure that a learned potential relaxed."]}, "run_times": {"this_property": ["Our DFT code, r²SCAN single point (10 atoms, 48 k-points): 9 s on 4 vCPUs (AMD EPYC).", "Our DFT code, HSE06 single point with band energies (10 atoms, 96 k-points, bands at 4 k-points): 2.0 min on 16 vCPUs (AMD EPYC).", "Our DFT code, r²SCAN single point with band energies (10 atoms, 96 k-points, bands at 4 k-points): 14 s on 4 vCPUs (AMD EPYC).", "Our DFT code, r²SCAN DFPT Γ-point phonons, permittivity and Born charges with their ground state (10 atoms, 80 k-points, further k-points of its own for the field's response): 51 s on 16 vCPUs (AMD EPYC).", "pydefect, finite-size charge corrections, 29 runs: 2 to 5 s each on 4 vCPUs (Intel Xeon), summing to 63 s.", "Our DFT code, HSE06 single point of the perfect supercell for the step to the valence-band top (50 atoms, 1 k-point): 25 s on 16 vCPUs (Intel Xeon).", "Our DFT code, HSE06 single point with band edges for the step to the valence-band top (10 atoms, 105 k-points): 65 s on 16 vCPUs (Intel Xeon).", "Its runs, timed or not, include those on the perfect crystal, and the semilocal search for the defect's structures."]}}